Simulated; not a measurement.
{"material": "Zr₃Si₂ on ZnTe(001)", "family": "metallic compounds on III–V and II–VI semiconductors", "design": {"semiconductor": "ZnTe", "face": "(001)", "contact": "Zr3Si2"}, "name": "Zr₃Si₂ on ZnTe(001)", "semiconductor": "ZnTe", "semiconductor_face": "(001)", "contact": "Zr3Si2", "contact_structure": "U₃Si₂ type", "contact_space_group": "P4/mbm", "spin": "none, so any magnetic order is left out", "terminating_element": null, "segregated_element": null, "method": "Periodic cells of alternating semiconductor and contact, each with two interfaces and its own orientation of the contact, which takes the strain. The learned potential PET-MAD chose each cell's endings and arrangement. Our DFT code then relaxed all but the semiconductor's middle in r²SCAN (PAW, 480 eV). A barrier joins r²SCAN's Fermi level to the bulk's HSE06 band edges through the electrostatic potential in that middle, with spin–orbit coupling in the valence edge. It and the interface energy are means of the cell's two interfaces. The interface energy is against the bulk semiconductor and the strained contact, whose strain energy is the learned potential's, at the chemical potentials given, which are in the middle of any range that is left free, and against the pure element for any added atoms. That with no reservoir has each cell at the potentials that favour it least, of those that the two crystals allow. A relaxation has settled once its forces are under 0.12 eV/Å and the next step promises under 0.03 eV, or once they are under 0.35 eV/Å and two steps have gained under 0.03 eV.", "check_against_measurements": {"summary": "This method failed its comparison with measurements on such contacts. Against 47 published barriers of cleanly laid contacts on III–V crystals, nearly all pure metals and two on an antimony-covered face, it was 0.30 eV off (root mean square), and 0.19 eV too low on average. The difference between two contacts on one crystal was 0.22 eV off, which is worse than the 0.17 eV of predicting none, though the difference between two semiconductors under one metal did beat that. These compounds, the ordered alloys and interface energies are unchecked. So these values are this method's, and aren't known to be a real contact's.", "properties": {}}, "notes": ["with one cell, the barrier is that of the arrangement found, and another search could give a different one", "every interface is clean and at 0 K; the search lets the outer 3 to 4 Å of each crystal mix, which for a reactive metal can take up most or all of the contact, as that may be only 11 Å thick", "the search is short and can miss the lowest arrangement, and the barriers have no image lowering or band bending", "the k-mesh is shifted to leave out the zone's centre, so states at a band's very edge aren't sampled; a negative barrier means that the Fermi level lies in the band, and its size is rough", "VASP supplied the band edges' small steps from the k-mesh to the true extrema, and the spin–orbit shift", "the comparison with measurements above has no II–VI crystal; in a separate one, electron barriers on ZnS, ZnTe and CdTe were nearly 0.4 eV too low"], "caution": "Some of these results are doubtful; see the notes after them.", "electron_barrier_eV": 0.96, "hole_barrier_eV": 1.0, "hse06_band_gap_eV": 1.96, "interface_energy_J_per_m2": 0.29, "interface_energy_with_no_reservoir_J_per_m2": 1.21, "values_are": "means over the cells", "cells_without_a_result": 0, "barrier_standard_error_eV": 0.73, "barrier_standard_error_is": "from the difference between a cell's two interfaces", "chemical_potentials_against_the_elements_eV": {"Zn": -0.57, "Te": -0.57, "Zr": -0.78, "Si": -1.17}, "cells": [{"contact_face": "(001)", "contact_strains_percent": [-3.8, -3.8], "area_angstrom2": 93.5, "formula": "Si24Te43Zn35Zr44", "electron_barrier_eV": 0.96, "hole_barrier_eV": 1.0, "interface_energy_J_per_m2": 0.29, "rough_electron_barriers_at_the_semiconductors_upper_and_lower_faces_from_the_field_in_its_middle_eV": [1.69, 0.23], "k_mesh": [4, 4, 1], "largest_force_eV_per_angstrom": 0.065, "relaxation_settled": true, "thickest_mixed_layer_angstrom": 0.0, "contact_atoms": 68, "contact_atoms_over_3.6_angstrom_from_the_semiconductors": 46, "structure_from_the_learned_potential": {"lattice_angstrom": [[4.324, 8.647, 0.0], [-8.647, 4.324, 0.0], [-1.94, 1.886, 37.834]], "species": ["Zr", "Zr", "Zr", "Si", "Si", "Zr", "Si", "Si", "Si", "Si", "Si", "Si", "Zr", "Zr", "Zr", "Zr", "Zr", "Zr", "Zr", "Zr", "Te", "Te", "Te", "Te", "Te", "Te", "Te", "Zn", "Zn", "Zn", "Zn", "Zn", "Te", "Te", "Te", "Te", "Te", "Zn", "Zn", "Zn", "Zn", "Zn", "Te", "Te", "Te", "Te", "Te", "Zn", "Zn", "Zn", "Zn", "Zn", "Te", "Te", "Te", "Te", "Te", "Zn", "Zn", "Zn", "Zn", "Zn", "Te", "Te", "Te", "Te", "Te", "Zn", "Zn", "Zn", "Zn", "Zn", "Te", "Te", "Te", "Te", "Te", "Zn", "Zn", "Zn", "Zn", "Zn", "Te", "Te", "Te", "Te", "Te", "Zn", "Zn", "Zn", "Zn", "Te", "Te", "Te", "Te", "Te", "Te", "Zn", "Zr", "Zr", "Zr", "Zr", "Zr", "Zr", "Zr", "Zr", "Zr", "Si", "Si", "Si", "Si", "Si", "Si", "Si", "Zr", "Zr", "Si", "Zr", "Zr", "Zr", "Zr", "Zr", "Zr", "Zr", "Zr", "Zr", "Si", "Si", "Si", "Si", "Si", "Si", "Si", "Si", "Zr", "Zr", "Zr", "Zr", "Zr", "Zr", "Zr", "Zr", "Zr", "Zr", "Zr", "Zr"], "cartesian_positions_angstrom": [[-0.401, 4.189, -14.424], [1.736, 8.506, -14.415], [-2.587, 10.667, -14.37], [-6.334, 8.533, -14.376], [-0.41, 1.496, -14.359], [-4.725, 6.34, -14.345], [-5.294, 10.641, -14.344], [-6.93, 4.751, -14.326], [0.165, 10.667, -14.33], [-0.45, 6.899, -14.322], [-3.082, 4.155, -14.312], [-2.584, 7.948, -14.297], [-5.124, 3.802, -12.602], [-4.517, 12.437, -12.567], [1.324, 6.015, -12.551], [-7.235, 6.892, -12.511], [-0.83, 8.96, -12.494], [-2.188, 5.884, -12.408], [-2.085, 2.316, -12.409], [-4.317, 8.829, -12.399], [-4.803, 6.183, -11.21], [-2.628, 10.885, -11.147], [1.541, 8.436, -10.987], [0.206, 1.258, -10.38], [2.013, 4.645, -10.126], [-2.154, 4.016, -10.028], [-2.001, 7.751, -10.001], [-4.295, 8.61, -8.75], [0.072, 8.562, -8.557], [-0.062, 4.362, -8.443], [-3.987, 4.348, -8.256], [-8.602, 4.425, -8.099], [-0.017, 10.73, -6.992], [-4.368, 6.555, -6.952], [-4.3, 10.753, -7.027], [0.001, 2.298, -6.768], [0.03, 6.492, -6.893], [2.162, 6.486, -5.35], [-2.162, 2.162, -5.35], [-2.162, 6.486, -5.35], [-2.162, 10.809, -5.35], [-6.486, 6.486, -5.35], [2.162, 8.647, -3.822], [-2.162, 4.324, -3.822], [-2.162, 8.647, -3.822], [-6.486, 4.324, -3.822], [-6.486, 8.647, -3.822], [-4.324, 8.647, -2.293], [0.0, 0.0, -2.293], [0.0, 4.324, -2.293], [0.0, 8.647, -2.293], [-4.324, 4.324, -2.293], [-4.324, 10.809, -0.764], [0.0, 2.162, -0.764], [0.0, 6.486, -0.764], [0.0, 10.809, -0.764], [-4.324, 6.486, -0.764], [-2.162, 6.486, 0.764], [-2.162, 10.809, 0.764], [-6.486, 6.486, 0.764], [2.162, 6.486, 0.764], [-2.162, 2.162, 0.764], [-2.162, 8.647, 2.293], [-6.486, 4.324, 2.293], [-6.486, 8.647, 2.293], [2.162, 8.647, 2.293], [-2.162, 4.324, 2.293], [0.0, 4.324, 3.822], [0.0, 8.647, 3.822], [-4.324, 4.324, 3.822], [-4.324, 8.647, 3.822], [-8.647, 4.324, 3.822], [0.0, 6.486, 5.35], [0.0, 10.809, 5.35], [-4.324, 6.486, 5.35], [-4.324, 10.809, 5.35], [0.0, 2.162, 5.35], [-6.509, 6.44, 6.837], [2.167, 6.576, 6.927], [-2.171, 2.092, 6.938], [-2.145, 6.456, 6.88], [-2.136, 10.874, 6.87], [-6.7, 4.344, 8.319], [2.137, 4.302, 8.37], [2.403, 8.653, 8.562], [-2.186, 8.635, 8.436], [-2.249, 4.326, 8.486], [-4.581, 5.325, 9.502], [0.103, 8.261, 9.522], [-4.378, 7.721, 9.804], [-0.016, 4.348, 9.85], [0.697, 6.43, 11.553], [-0.364, 2.349, 11.729], [-4.307, 9.744, 11.754], [-6.09, 4.412, 11.822], [-0.074, 10.206, 12.522], [-2.552, 6.031, 12.599], [-4.502, 12.55, 12.69], [-0.475, 4.348, 13.876], [2.4, 6.312, 13.888], [-2.607, 10.806, 13.9], [-0.632, 7.803, 13.921], [-4.276, 7.839, 13.97], [-1.976, 1.34, 13.966], [-4.148, 4.162, 13.976], [-7.112, 5.865, 13.99], [-4.502, 12.561, 15.754], [-2.379, 8.764, 15.745], [1.43, 8.182, 15.742], [-2.326, 3.358, 15.766], [0.355, 6.065, 15.782], [-4.494, 9.859, 15.794], [-5.071, 6.047, 15.804], [-6.144, 3.922, 15.8], [-2.361, 6.057, 15.812], [-0.19, 10.368, 15.808], [-0.207, 2.314, 15.832], [-6.676, 8.248, 15.914], [2.409, 6.416, 17.709], [-4.079, 4.222, 17.704], [-7.112, 5.729, 17.728], [-0.626, 7.902, 17.69], [-4.167, 7.798, 17.721], [-2.03, 1.303, 17.691], [-0.538, 4.35, 17.733], [-2.674, 10.82, 17.703], [-4.489, 9.842, 19.635], [-2.33, 3.347, 19.638], [-5.068, 6.043, 19.64], [1.422, 8.213, 19.637], [0.368, 6.099, 19.638], [-6.128, 3.922, 19.644], [-0.214, 2.293, 19.644], [-2.374, 8.786, 19.638], [-4.514, 12.555, 19.649], [-2.35, 6.071, 19.649], [-6.674, 8.229, 19.636], [-0.191, 10.389, 19.633], [2.415, 6.387, 21.572], [-4.09, 4.223, 21.551], [-7.104, 5.747, 21.585], [-0.619, 7.922, 21.559], [-4.202, 7.805, 21.575], [-2.029, 1.314, 21.576], [-0.5, 4.336, 21.559], [-2.69, 10.823, 21.583]]}, "structure_relaxed_in_r2scan": {"lattice_angstrom": [[4.324, 8.647, 0.0], [-8.647, 4.324, 0.0], [-1.953, 1.886, 37.772]], "species": ["Zr", "Zr", "Zr", "Si", "Si", "Zr", "Si", "Si", "Si", "Si", "Si", "Si", "Zr", "Zr", "Zr", "Zr", "Zr", "Zr", "Zr", "Zr", "Te", "Te", "Te", "Te", "Te", "Te", "Te", "Zn", "Zn", "Zn", "Zn", "Zn", "Te", "Te", "Te", "Te", "Te", "Zn", "Zn", "Zn", "Zn", "Zn", "Te", "Te", "Te", "Te", "Te", "Zn", "Zn", "Zn", "Zn", "Zn", "Te", "Te", "Te", "Te", "Te", "Zn", "Zn", "Zn", "Zn", "Zn", "Te", "Te", "Te", "Te", "Te", "Zn", "Zn", "Zn", "Zn", "Zn", "Te", "Te", "Te", "Te", "Te", "Zn", "Zn", "Zn", "Zn", "Zn", "Te", "Te", "Te", "Te", "Te", "Zn", "Zn", "Zn", "Zn", "Te", "Te", "Te", "Te", "Te", "Te", "Zn", "Zr", "Zr", "Zr", "Zr", "Zr", "Zr", "Zr", "Zr", "Zr", "Si", "Si", "Si", "Si", "Si", "Si", "Si", "Zr", "Zr", "Si", "Zr", "Zr", "Zr", "Zr", "Zr", "Zr", "Zr", "Zr", "Zr", "Si", "Si", "Si", "Si", "Si", "Si", "Si", "Si", "Zr", "Zr", "Zr", "Zr", "Zr", "Zr", "Zr", "Zr", "Zr", "Zr", "Zr", "Zr"], "cartesian_positions_angstrom": [[-0.385, 4.19, -14.432], [1.754, 8.494, -14.388], [-2.564, 10.666, -14.343], [-6.317, 8.528, -14.365], [-0.397, 1.493, -14.372], [-4.718, 6.331, -14.326], [-5.266, 10.624, -14.33], [-6.923, 4.749, -14.331], [0.186, 10.663, -14.338], [-0.442, 6.9, -14.32], [-3.067, 4.144, -14.328], [-2.574, 7.942, -14.324], [-5.112, 3.796, -12.616], [-4.516, 12.427, -12.549], [1.324, 5.996, -12.54], [-7.278, 6.906, -12.507], [-0.816, 8.962, -12.478], [-2.167, 5.85, -12.408], [-2.071, 2.335, -12.414], [-4.27, 8.814, -12.383], [-4.823, 6.175, -11.214], [-2.604, 10.914, -11.128], [1.54, 8.433, -10.976], [0.181, 1.264, -10.362], [2.006, 4.648, -10.106], [-2.189, 4.008, -10.012], [-2.014, 7.746, -10.018], [-4.287, 8.608, -8.792], [0.085, 8.572, -8.578], [-0.086, 4.363, -8.458], [-3.969, 4.343, -8.203], [-8.639, 4.412, -8.091], [-0.014, 10.722, -6.964], [-4.363, 6.568, -6.942], [-4.303, 10.738, -7.017], [0.001, 2.298, -6.76], [0.026, 6.491, -6.89], [2.162, 6.486, -5.35], [-2.162, 2.162, -5.35], [-2.162, 6.486, -5.35], [-2.162, 10.809, -5.35], [-6.486, 6.486, -5.35], [2.162, 8.647, -3.822], [-2.162, 4.324, -3.822], [-2.162, 8.647, -3.822], [-6.486, 4.324, -3.822], [-6.486, 8.647, -3.822], [-4.324, 8.647, -2.293], [0.0, 0.0, -2.293], [0.0, 4.324, -2.293], [0.0, 8.647, -2.293], [-4.324, 4.324, -2.293], [-4.324, 10.809, -0.764], [0.0, 2.162, -0.764], [0.0, 6.486, -0.764], [0.0, 10.809, -0.764], [-4.324, 6.486, -0.764], [-2.162, 6.486, 0.764], [-2.162, 10.809, 0.764], [-6.486, 6.486, 0.764], [2.162, 6.486, 0.764], [-2.162, 2.162, 0.764], [-2.162, 8.647, 2.293], [-6.486, 4.324, 2.293], [-6.486, 8.647, 2.293], [2.162, 8.647, 2.293], [-2.162, 4.324, 2.293], [0.0, 4.324, 3.822], [0.0, 8.647, 3.822], [-4.324, 4.324, 3.822], [-4.324, 8.647, 3.822], [-8.647, 4.324, 3.822], [0.0, 6.486, 5.35], [0.0, 10.809, 5.35], [-4.324, 6.486, 5.35], [-4.324, 10.809, 5.35], [0.0, 2.162, 5.35], [-6.513, 6.447, 6.852], [2.164, 6.574, 6.932], [-2.172, 2.086, 6.946], [-2.142, 6.458, 6.902], [-2.132, 10.871, 6.882], [-6.684, 4.34, 8.327], [2.146, 4.313, 8.375], [2.402, 8.648, 8.553], [-2.2, 8.64, 8.45], [-2.234, 4.312, 8.496], [-4.56, 5.332, 9.496], [0.093, 8.259, 9.516], [-4.392, 7.701, 9.85], [0.004, 4.357, 9.875], [0.706, 6.426, 11.573], [-0.371, 2.358, 11.76], [-4.298, 9.726, 11.793], [-6.115, 4.381, 11.86], [-0.058, 10.188, 12.515], [-2.563, 6.029, 12.61], [-4.524, 12.546, 12.732], [-0.466, 4.359, 13.888], [2.398, 6.287, 13.913], [-2.61, 10.817, 13.924], [-0.646, 7.801, 13.927], [-4.284, 7.829, 13.99], [-1.971, 1.348, 13.992], [-4.134, 4.151, 13.984], [-7.093, 5.882, 13.999], [-4.509, 12.563, 15.749], [-2.378, 8.771, 15.77], [1.43, 8.182, 15.762], [-2.317, 3.365, 15.792], [0.369, 6.066, 15.82], [-4.484, 9.858, 15.809], [-5.065, 6.038, 15.836], [-6.15, 3.928, 15.828], [-2.35, 6.06, 15.831], [-0.188, 10.377, 15.801], [-0.207, 2.318, 15.847], [-6.67, 8.246, 15.922], [2.419, 6.416, 17.722], [-4.078, 4.217, 17.714], [-7.111, 5.734, 17.736], [-0.614, 7.911, 17.701], [-4.172, 7.793, 17.715], [-2.046, 1.305, 17.695], [-0.529, 4.344, 17.741], [-2.672, 10.816, 17.712], [-4.484, 9.84, 19.617], [-2.329, 3.342, 19.624], [-5.064, 6.036, 19.621], [1.427, 8.207, 19.622], [0.375, 6.098, 19.621], [-6.125, 3.92, 19.623], [-0.216, 2.294, 19.618], [-2.376, 8.781, 19.614], [-4.508, 12.551, 19.628], [-2.346, 6.068, 19.629], [-6.669, 8.226, 19.614], [-0.19, 10.382, 19.627], [2.42, 6.387, 21.53], [-4.092, 4.221, 21.507], [-7.108, 5.741, 21.534], [-0.618, 7.918, 21.522], [-4.203, 7.796, 21.526], [-2.021, 1.304, 21.527], [-0.502, 4.334, 21.513], [-2.684, 10.812, 21.532]]}}], "notes_on_the_results": {"notes": ["in cell 1 the two interfaces together are rich in the semiconductor's anions, as the search could choose among a face's endings and add atoms; a real contact with fewer to draw on could have another barrier", "the search could add or remove atoms at the chemical potentials given, as if from a reservoir, and the interface energy includes what that gained; had the two crystals been their only source, with pure elements left over, the same cells would give 1.21 J/m², or less if those elements reacted in turn", "the calculated gap is 0.2 to 0.4 eV narrower than the measured one"]}, "run_times": ["structure search with the learned potential PET-MAD (146 atoms): 675 s on 16 vCPUs (Intel Xeon).", "r²SCAN relaxation in our DFT code (146 atoms): 193 s on 16 vCPUs (AMD EPYC).", "r²SCAN single point in our DFT code (146 atoms): 846 s on 60 vCPUs (AMD EPYC)."]}